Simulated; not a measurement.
{"formula": "Rb2NbI5Br", "space_group": "I4mm", "property": "magnetic ground state among collinear orders", "method": {"name": "r²SCAN+rVV10", "program": "dft", "known_error": "On insulators without a U in our tests, it told rightly whether a magnet has a net moment or is an antiferromagnet in 124 of 135, missed measured ordered moments by 0.4 μB on average, and gave an order to 9 of 22 that really have none. Its competing phases and elements may have used any of our builds. Put on one zero, their energies agreed within 0.13 meV per atom in nine of ten, but about one magnetic run in fifty ended in another state."}, "notes": ["The moments are spins alone, and a site's is that within a sphere whose radius is about 0.4 of its atom's shortest bond. That holds only a third to three quarters of a 4d or 5d ion's spin.", "The values with spin–orbit coupling rest on a further run, with no atom moved and the spins started along c. All the others leave it out.", "Without a U, the gap in r²SCAN+rVV10 of a compound with moments on an open d shell can be several times too narrow."], "caution": "Some of these results are doubtful; see the notes after them.", "values": {"magnetic_order": "antiferromagnetic", "kind_of_order_is_decided_in_this_method": true, "net_moment_μB_per_formula_unit": 0.0, "site_moments_μB": {"Nb": [0.68, -0.68]}, "with_spin_orbit": {"sizes_of_spin_moments_μB": {"Nb": 0.67}}, "without_it_on_the_same_k_points": {"sizes_of_spin_moments_μB": {"Nb": 0.68}}, "list_of_orders": [{"order": "the ground state's order (spins opposed in half of the Nb–Nb pairs at 7.79 Å)", "energy_meV_per_magnetic_atom": -5.0}, {"order": "parallel spins", "energy_meV_per_magnetic_atom": 0}, {"order": "spins opposed in all of the Nb–Nb pairs at 7.79 Å", "energy_meV_per_magnetic_atom": 0.2}, {"order": "no moments", "energy_meV_per_magnetic_atom": 376}]}, "structure": {"cell": {"a": 8.384, "c": 10.107}, "sites": [["Rb", "4b", 0, 0.5, 0], ["Nb", "2a", 0, 0, 0.246], ["I", "2a", 0, 0, 0.5166], ["I", "8c", 0.2396, 0.2396, 0.2501], ["Br", "2a", 0, 0, -0.0025]], "relaxed_in": "r²SCAN+rVV10", "starting_structure": "a calculated one from the Alexandria database"}, "ground_state": {"method": "r²SCAN+rVV10", "program": "dft", "energy_above_hull_meV_per_atom": 4}, "notes_on_the_results": {"notes": ["By their coarse meshes of k-points, the list's energies can be several meV off.", "Spins are opposed in half of the Nb–Nb pairs at 7.79 Å and in all at 8.38 Å. The spins form alternating (110) layers, 5.9 Å apart. With its spins parallel, the net moment is 1.00 μB per formula unit, which counts the spin outside the spheres too.", "This is the lowest state found from seven collinear starts. The list's distances and energies, per Nb, are from rougher runs with fewer k-points, on the structure relaxed from parallel spins. With the full k-points, and relaxed only where that promised a gain, this state lies 4.9 meV per Nb below parallel spins. Relaxing this order promised next to no gain, so its structure is the one to which the parallel start relaxed. In the list, the state at +376 is a metal."]}}